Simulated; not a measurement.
{"material": "amorphous Ta₆₉Te₃₁ oxide", "family": "optical oxide films and glasses", "design": {"base": "Ta", "second": "Te", "second_percent": 31, "third": null, "third_percent": 0, "fourth": null, "fourth_percent": 0}, "nominal_atomic_percent": {"O": 70.1, "Ta": 20.63, "Te": 9.27}, "method": "One cell of this glass, which learned potentials quenched from the melt and DFT then relaxed. One cell's values scatter about the glass's. Springs kept the hot anions from pairing. So fast a quench leaves more disorder than a real glass has, and the composition may really crystallise or unmix. VASP then calculated the cells in r²SCAN+rVV10 at one k-point, without spin. A cell counts as relaxed if no force is over 0.15 eV/Å. A learned potential proposes how the ions follow a strain or a field, and directions in which it slides are pinned. That can leave one cell's modulus a fifth too high. The moduli are Voigt's averages, an upper bound. Neighbours are counted within 1.32 times the cation's usual distance to its three nearest anions, and their means are over the cations. The mean bond length averages each kind of bond's median. The formation energy is from the elements' crystals and molecules, whose runs had their own cutoff and k-meshes, with no correction. The electrons' responses are plain r²SCAN's. The spectrum is of independent electrons on a finer mesh, with the empty bands raised by HSE06's shift. Tauc's line is fitted where α is 30,000 to 200,000 per cm, and no gap is given where it ends well below the cells' lowest transitions. The index is at 633 nm, from ε∞ in a finite field, with that spectrum's dispersion.", "check_against_measurements": {"summary": "Against measurements on dense films and bulk glasses of oxides and oxynitrides, this method's mean error, and its root-mean-square error in a change, were: density 1% low and 5% (45 cases); Young's modulus 18% low and 21% (29 cases); index 1% high and 3% (34 cases); dielectric constant κ 3% low and 37% (76 cases); Tauc gap 13% low and 23% (31 cases, and 1 with no value). Over amorphous materials of all sorts, they were 1% high and 2% for 50 bond lengths, and 1% high and 13% for 53 coordination numbers. No formation energy or thermal conductivity was compared.", "properties": {"density": {"bar": "met", "least_change_taken_as_resolved": "12%"}, "Young's modulus": {"bar": "missed, with an error in a change of 21% (23% among films), against a bar of 11% and 64% for predicting no change", "least_change_taken_as_resolved": "26%"}, "refractive index": {"bar": "missed, with an error in a change of 4.1% among films, against a bar of 3.5% and 19% for predicting no change", "least_change_taken_as_resolved": "7%"}, "dielectric constant κ": {"bar": "missed, with an error in a change of 37% (45% among films), against a bar of 15% and 90% for predicting no change", "least_change_taken_as_resolved": "57%"}, "Tauc gap": {"bar": "missed, with an error in a change of 23%, against a bar of 9% and 39% for predicting no change", "least_change_taken_as_resolved": "26%"}, "mean bond length": {"bar": "missed, with an error in a change of 2.7% among films, against a bar of 2% and 22% for predicting no change", "least_change_taken_as_resolved": "4%"}, "mean coordination number": {"bar": "missed, with an error in a change of 13% (15% among films), against a bar of 10% and 69% for predicting no change", "least_change_taken_as_resolved": "17%"}}}, "atoms_in_the_cell": {"O": 68, "Ta": 20, "Te": 9}, "density_g_per_cm3": 6.721, "youngs_modulus_gpa": 65.468, "mean_coordination": 4.931, "mean_bond_length_angstrom": 1.94, "formation_energy_ev_per_atom": -2.481, "bulk_modulus_gpa": 44.6, "shear_modulus_gpa": 26.076, "failures": [], "structure_from_the_learned_potential": {"cubic_cell_side_angstrom": 11.292, "positions_angstrom": {"O": [[10.688, 6.992, 6.867], [0.836, 3.532, 7.982], [10.667, 1.675, 3.902], [6.521, 1.427, 0.362], [8.042, 3.271, 4.841], [9.873, 9.366, 9.885], [10.972, 8.278, 2.097], [4.511, 10.012, 4.496], [5.995, 2.938, 9.352], [8.415, 5.496, 6.464], [10.347, 0.391, 0.001], [6.241, 9.011, 9.52], [8.385, 8.499, 2.203], [4.094, 1.926, 6.773], [10.887, 9.551, 6.085], [6.318, 6.662, 5.515], [7.088, 5.42, 3.364], [4.763, 8.547, 6.662], [3.79, 2.103, 0.553], [3.297, 4.493, 6.861], [11.216, 10.774, 2.42], [4.102, 5.027, 9.548], [1.181, 8.865, 4.113], [3.869, 7.151, 4.266], [6.511, 1.043, 7.615], [6.281, 4.167, 7.042], [1.753, 0.392, 10.392], [1.162, 6.024, 4.62], [6.619, 5.672, 9.474], [11.068, 1.34, 6.568], [8.405, 7.641, 8.452], [10.04, 7.519, 4.44], [8.592, 0.65, 5.457], [2.063, 11.048, 5.947], [9.043, 5.892, 1.746], [8.067, 10.256, 7.493], [6.691, 6.818, 0.471], [9.043, 1.985, 9.459], [10.606, 4.059, 5.085], [8.866, 1.262, 1.729], [1.484, 5.643, 1.801], [10.548, 3.375, 1.867], [9.393, 3.054, 7.229], [2.498, 10.786, 2.65], [7.091, 9.329, 5.133], [1.19, 1.82, 1.405], [10.896, 5.466, 10.832], [1.705, 6.009, 8.978], [2.68, 7.989, 2.008], [3.414, 9.216, 8.823], [3.044, 4.483, 3.749], [5.286, 3.91, 4.771], [5.807, 4.131, 0.419], [4.341, 7.498, 10.487], [2.061, 7.958, 6.65], [1.723, 2.992, 5.244], [0.948, 9.759, 8.52], [1.143, 9.396, 0.19], [3.8, 1.561, 4.202], [6.001, 7.913, 2.993], [2.05, 4.245, 10.814], [0.231, 2.56, 10.201], [7.859, 10.932, 10.388], [10.934, 0.389, 8.673], [4.676, 0.067, 9.431], [3.137, 2.519, 9.213], [4.282, 5.861, 1.409], [8.442, 3.429, 0.054]], "Ta": [[7.36, 6.876, 2.146], [0.582, 7.64, 5.451], [9.731, 4.523, 0.748], [10.693, 2.29, 8.429], [10.747, 1.262, 2.07], [4.936, 1.624, 8.474], [2.483, 4.31, 8.561], [0.174, 10.42, 10.204], [3.116, 11.153, 4.358], [5.462, 8.188, 4.79], [6.912, 4.793, 5.191], [9.639, 2.42, 5.42], [0.489, 10.82, 7.01], [5.198, 5.8, 10.823], [3.122, 6.203, 2.761], [3.643, 3.214, 5.403], [1.947, 2.129, 10.98], [8.451, 1.276, 11.119], [1.358, 9.276, 2.105], [8.099, 9.45, 9.16]], "Te": [[4.588, 9.494, 10.32], [9.772, 9.08, 3.336], [7.002, 11.137, 6.036], [7.315, 4.14, 8.604], [0.878, 4.15, 3.971], [1.42, 6.026, 11.066], [8.821, 7.333, 6.585], [5.413, 2.578, 1.356], [3.57, 7.612, 7.747]]}}, "structure_relaxed_by_dft": {"cubic_cell_side_angstrom": 11.31, "positions_angstrom": {"O": [[10.667, 7.014, 6.916], [0.864, 3.53, 7.992], [10.655, 1.702, 3.884], [6.51, 1.429, 0.343], [8.026, 3.251, 4.879], [9.898, 9.433, 9.853], [10.977, 8.311, 2.103], [4.576, 10.057, 4.444], [5.994, 2.906, 9.375], [8.428, 5.528, 6.48], [10.367, 0.392, 0.001], [6.204, 9.073, 9.427], [8.41, 8.507, 2.248], [4.109, 1.964, 6.77], [10.93, 9.568, 6.104], [6.242, 6.66, 5.579], [7.21, 5.479, 3.454], [4.681, 8.633, 6.636], [3.808, 2.141, 0.526], [3.306, 4.527, 6.86], [11.217, 10.795, 2.451], [4.116, 5.008, 9.584], [1.159, 8.837, 4.122], [3.819, 7.204, 4.278], [6.489, 0.97, 7.636], [6.315, 4.146, 7.086], [1.764, 0.409, 10.413], [1.126, 5.998, 4.703], [6.661, 5.629, 9.51], [11.076, 1.342, 6.563], [8.397, 7.642, 8.49], [10.058, 7.546, 4.453], [8.629, 0.626, 5.487], [2.116, 11.068, 5.954], [9.069, 5.861, 1.705], [8.091, 10.264, 7.489], [6.714, 6.832, 0.478], [9.059, 1.902, 9.444], [10.598, 4.062, 5.081], [8.87, 1.295, 1.715], [1.488, 5.682, 1.828], [10.59, 3.374, 1.808], [9.413, 3.06, 7.24], [2.476, 10.816, 2.7], [7.08, 9.322, 5.184], [1.209, 1.817, 1.418], [10.926, 5.503, 10.819], [1.719, 6.004, 9.015], [2.705, 8.023, 1.992], [3.394, 9.178, 8.842], [3.054, 4.526, 3.767], [5.302, 3.965, 4.766], [5.838, 4.13, 0.452], [4.403, 7.507, 10.482], [2.027, 7.942, 6.708], [1.72, 3.026, 5.237], [0.98, 9.783, 8.526], [1.147, 9.444, 0.215], [3.838, 1.614, 4.19], [6.019, 7.861, 3.019], [2.045, 4.256, 10.868], [0.203, 2.586, 10.236], [7.845, 10.894, 10.453], [11.038, 0.418, 8.684], [4.594, 0.048, 9.42], [3.125, 2.523, 9.219], [4.268, 5.863, 1.367], [8.459, 3.409, 11.299]], "Ta": [[7.421, 6.873, 2.154], [0.559, 7.642, 5.489], [9.758, 4.506, 0.682], [10.726, 2.299, 8.434], [10.762, 1.267, 2.052], [4.921, 1.604, 8.475], [2.519, 4.31, 8.566], [0.2, 10.445, 10.212], [3.174, 11.207, 4.371], [5.432, 8.193, 4.791], [6.931, 4.819, 5.247], [9.632, 2.408, 5.426], [0.529, 10.849, 7.011], [5.232, 5.8, 10.849], [3.125, 6.219, 2.744], [3.654, 3.256, 5.381], [1.947, 2.15, 11.008], [8.456, 1.25, 11.124], [1.365, 9.293, 2.136], [8.102, 9.472, 9.164]], "Te": [[4.586, 9.497, 10.304], [9.805, 9.106, 3.358], [7.024, 11.138, 6.027], [7.326, 4.087, 8.656], [0.847, 4.174, 3.991], [1.421, 6.033, 11.064], [8.819, 7.355, 6.638], [5.422, 2.567, 1.354], [3.58, 7.62, 7.728]]}}, "run_times": ["melt and quench on the learned potential PET-MAD-S 1.6 (with VASP's single points, to correct its pressure), 6 runs (97 atoms): 7,000 to 22,588 s each on 4 vCPUs (AMD EPYC).", "r²SCAN+rVV10 relaxation in VASP, 6 runs (97 atoms): 528 to 1,998 s each on 16 vCPUs (AMD EPYC).", "r²SCAN response to a field in VASP, 4 runs (97 atoms): 1,382 to 2,610 s each on 16 vCPUs (AMD EPYC, Intel Xeon).", "r²SCAN response to a field in VASP (again, by damped steps, as the Born charges had missed their sum rule), 2 runs (97 atoms): 1,806 to 1,958 s each on 16 vCPUs (Intel Xeon).", "r²SCAN+rVV10 force constants in VASP, 4 runs (97 atoms): 518 to 1,129 s each on 16 vCPUs (AMD EPYC, Intel Xeon).", "r²SCAN+rVV10 elastic constants in VASP, 6 runs (97 atoms): 889 to 2,196 s each on 16 vCPUs (AMD EPYC, Intel Xeon).", "HSE06 levels in VASP, 4 runs (97 atoms): 217 to 368 s each on 16 vCPUs (AMD EPYC).", "r²SCAN optical spectrum in VASP, 4 runs (97 atoms): 460 to 951 s each on 16 vCPUs (AMD EPYC, Intel Xeon)."]}